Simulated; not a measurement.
{"formula": "Cu2NiF6", "space_group": "C2/c", "property": "magnetic ground state among collinear orders", "method": {"name": "r²SCAN+U (U = 3 eV on Cu and 2.4 eV on Ni)", "program": "dft", "known_error": "On oxides and halides with a U in our tests, it told rightly whether a magnet has a net moment or is an antiferromagnet in 158 of 184, missed measured ordered moments by 0.3 μB on average, and gave an order to 10 of 11 that really have none. Its competing phases and elements may have used any of our builds. Put on one zero, their energies agreed within 0.13 meV per atom in nine of ten, but about one magnetic run in fifty ended in another state."}, "notes": ["The moments are spins alone, and a site's is that within a sphere whose radius is about 0.4 of its atom's shortest bond.", "A label such as F2 counts that element's sites, in the structure's order.", "In our tests on five chlorides and bromides, the gap in r²SCAN with a U was up to 1.5 eV too narrow. We have tested no fluoride, whose gap may be several eV too narrow.", "Where Cu is beyond divalent, the gap and the moments can be false: r²SCAN with a U gave both to LaCuO₃, whose films are paramagnetic metals (Wang et al., arXiv:2504.07369, 2025)."], "caution": "Some of these results are doubtful; see the notes after them.", "values": {"magnetic_order": "antiferromagnetic", "kind_of_order_is_decided_in_this_method": true, "net_moment_μB_per_formula_unit": 0.0, "site_moments_μB": {"Cu": [0.78, -0.78], "Ni": [1.74, -1.74], "F2": [0.04, -0.04]}, "list_of_orders": [{"order": "the ground state's order (spins opposed in all of the Cu–Cu pairs at 3.06 Å, all of the Cu–Ni pairs at 3.50 Å, all at 3.54 Å and none at 3.67 Å)", "energy_meV_per_magnetic_atom": -19.3}, {"order": "spins opposed in all of the Cu–Cu pairs at 3.06 Å, all of the Cu–Ni pairs at 3.50 Å, none at 3.54 Å and all at 3.67 Å", "energy_meV_per_magnetic_atom": -18.8}, {"order": "spins opposed in half of the Cu–Cu pairs at 3.06 Å, all of the Cu–Ni pairs at 3.50 Å, all at 3.54 Å and half at 3.67 Å", "energy_meV_per_magnetic_atom": -18.6}, {"order": "Cu opposed to Ni (spins opposed in none of the Cu–Cu pairs at 3.06 Å, all of the Cu–Ni pairs at 3.50 Å, all at 3.54 Å and all at 3.67 Å)", "energy_meV_per_magnetic_atom": -18.2}, {"order": "parallel spins", "energy_meV_per_magnetic_atom": 0}]}, "structure": {"cell": {"a": 8.7, "b": 10.117, "c": 4.937, "beta": 109.18}, "sites": [["Cu", "8f", 0.1394, 0.1002, 0.1083], ["Ni", "4e", 0, 0.4106, 0.25], ["F", "8f", 0.099, 0.0879, 0.5707], ["F", "8f", 0.1371, 0.4391, 0.6635], ["F", "8f", 0.137, 0.281, 0.143]], "relaxed_in": "r²SCAN+U (U = 3 eV on Cu and 2.4 eV on Ni)", "starting_structure": "a calculated one from the Alexandria database"}, "ground_state": {"method": "r²SCAN+U", "program": "dft", "energy_above_hull_meV_per_atom": 88}, "notes_on_the_results": {"notes": ["By their coarse meshes of k-points, the list's energies can be several meV off.", "Spins are opposed in all of the Ni–Ni pairs at 3.06 Å and in all of the Cu–Cu pairs at 3.07 Å. The spins form alternating (010) layers, 1.9 to 3.1 Å apart.", "This is the lowest state found from 23 collinear starts. The list's distances and energies, per Cu or Ni atom, are from rougher runs with fewer k-points, on the structure relaxed from parallel spins. With the two compared states relaxed and with the full k-points, this state lies 21 meV per Cu or Ni atom below parallel spins. The list leaves out further states, from −18.5 up.", "The electrons with a U may settle in several states, and this is the lowest that a search found in this cell."]}}